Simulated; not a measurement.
{"formula": "Cu(C4H4N2)(SCN)", "space_group": "P2_1", "property": "self-trapping of a carrier as a small polaron", "of": {"carrier": "hole"}, "method": {"name": "r²SCAN+rVV10 supercell at one k-point, searched from several distortions in PBEsol, with the carrier's self-interaction avoided by taking its energy from an orbital of the distorted, neutral cell and its forces from a run with a twentieth of it", "program": "VASP 6.6.1, with our DFT code for the permittivities", "known_error": "In 34 cases in oxides and halides, of which only three were free holes, it agreed with measurement on whether a carrier traps itself."}, "notes": ["A starting distortion around a single atom was calculated for Cu and S, and for no other element.", "Only a few of the crystal's bonds and sites were distorted, so a trap elsewhere isn't ruled out.", "The remaining notes are on the crystal's structure and ground state.", "r²SCAN+rVV10 puts Cu's and Ag's filled d levels too high, so such a compound's gap is typically 0.6 to 1.1 eV too narrow, and can close."], "values": {"trapping_energy_eV": 0.0}, "structure": {"cell": {"a": 3.695, "b": 10.457, "c": 8.198, "beta": 98.17}, "sites": [["Cu", "2a", 0.2016, 0, 0.0967], ["C", "2a", 0.1078, 0.8489, 0.5483], ["C", "2a", 0.194, 0.7192, 0.5462], ["C", "2a", 0.2881, 0.2895, 0.0848], ["C", "2a", 0.3052, 0.6728, 0.404], ["C", "2a", 0.3201, 0.7581, 0.2753], ["N", "2a", 0.1264, 0.928, 0.4229], ["N", "2a", 0.2335, 0.8818, 0.2854], ["N", "2a", 0.2443, 0.1789, 0.097], ["H", "2a", 0.019, 0.893, 0.6557], ["H", "2a", 0.1707, 0.6583, 0.6508], ["H", "2a", 0.3812, 0.5738, 0.3914], ["H", "2a", 0.403, 0.7285, 0.1595], ["S", "2a", 0.3452, 0.4447, 0.0697]], "relaxed_in": "r²SCAN+rVV10", "starting_structure": "a measured one from the Crystallography Open Database"}, "ground_state": {"method": "r²SCAN+rVV10", "program": "our DFT code", "energy_above_hull_meV_per_atom": 309, "magnetic_order": "none"}, "notes_on_the_results": {"notes": ["The supercell has 84 atoms, and its images lie 9.5 Å apart. In that cell, at one mean-value k-point, away from Γ, VASP relaxed five starting distortions with PBEsol, in which none bound the hole, and then the likeliest of them with r²SCAN+rVV10. In r²SCAN+rVV10, at that k-point, the undistorted cell's highest filled orbital is 67% on Cu, 22% on S and 10% on N, counting only what lies within spheres about the atoms.", "No self-trapped hole was found. From the likeliest starting structure it spread too far to count as localised in both functionals, even when the forces that it exerts on the atoms were artificially increased. So the trapping energy is given as 0. A large polaron, wider than the cell, isn't ruled out.", "The remaining notes are on the crystal's structure and ground state.", "Its volume ends 7% smaller than in the measured structure from which it began. The calculation leaves out thermal and zero-point expansion."]}, "run_times": {"this_property": ["Our DFT code, r²SCAN single point (28 atoms, 36 k-points): 20 s on 4 vCPUs (AMD EPYC).", "Our DFT code, r²SCAN single point (28 atoms, 120 k-points): 16 s on 16 vCPUs (AMD EPYC).", "Our DFT code, r²SCAN single point with band energies, 2 runs (28 atoms, 36 k-points): 10 s (bands at 24 k-points) and 17 s (bands at 98 k-points) on 16 vCPUs (AMD EPYC).", "Our DFT code, r²SCAN single point with band energies (28 atoms, 36 k-points, bands at 10 k-points): 22 s on 4 vCPUs (AMD EPYC).", "Our DFT code, r²SCAN DFPT Γ-point phonons, permittivity and Born charges with their ground state (28 atoms, 72 k-points, further k-points of its own for the field's response): 1.8 min on 16 vCPUs (AMD EPYC)."]}}